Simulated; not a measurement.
{"formula": "HgAlTeI", "space_group": "P3m1", "property": "refractive index and optical absorption", "method": {"name": "r²SCAN with spin–orbit coupling, by independent particles, with the shift that would give HSE06's gap without the coupling, and without excitons, local fields or phonons", "program": "dft", "known_error": "In our tests it missed 15 measured gaps of compounds of Tl, Pb or Bi by 0.4 eV on average, mostly too low, and eight refractive indices were 4% too high."}, "notes": ["Each transition is smeared by 0.1 eV, which limits how well an onset is placed.", "Local fields would lower the index and the absorption most for light polarised perpendicular to its layers. In our tests on four layered semiconductors, that index less the one within the layers was 0.2 to 0.6 too high, so a large birefringence may be half the real one, and a small one many times too small or of the wrong sign.", "The onsets share the error of HSE06's gap. In our tests on 150 semiconductors to which it gave 1 to 4 eV, HSE06 missed the measured gap by 0.3 eV on average, and was up to about 1 eV too narrow in ionic ones.", "The remaining notes are on the crystal's structure and ground state.", "The gap in r²SCAN+rVV10 is typically 20 to 30% too narrow, by our tests.", "With spin–orbit coupling a gap in r²SCAN+rVV10 is usually too narrow, so it needn't be nearer the real one than the gap without."], "caution": "The crystal's structure or ground state is in some doubt; see the notes after the results.", "values": {"refractive_index_at_long_wavelengths": 2.48, "electronic_permittivity": 6.13, "refractive_index_at_589_nm": 2.73, "refractive_index_at_589_nm_by_polarisation": {"across c": 2.68, "along c": 2.81}, "birefringence_at_long_wavelengths": 0.105, "birefringence_at_589_nm": 0.131, "abbe_number": null, "onset_of_direct_absorption_at_1_per_μm_eV": 2.57, "onset_above_band_gap_eV": 0.35, "onset_of_direct_absorption_at_10_per_μm_eV": 2.94, "direct_absorption_at_589_nm_per_μm": 0, "efficiency_of_an_ideal_solar_cell_0.5_μm_thick_by_direct_absorption_percent": 9.9}, "structure": {"cell": {"a": 4.113, "c": 9.678}, "sites": [["Hg", "1a", 0, 0, 0], ["Al", "1b", "1/3", "2/3", 0.4424], ["Te", "1c", "2/3", "1/3", 0.3167], ["I", "1b", "1/3", "2/3", 0.6981]], "relaxed_in": "r²SCAN+rVV10", "starting_structure": "a calculated one from the Alexandria database"}, "ground_state": {"method": "r²SCAN+rVV10", "program": "dft", "energy_above_hull_meV_per_atom": 82, "magnetic_order": "none"}, "notes_on_the_results": {"notes": ["Every transition is moved up by 0.21 eV, which without the coupling would make the least direct gap 2.72 eV, as in HSE06. The coupling narrows r²SCAN's least direct gap by 0.29 eV, to 2.22 eV, which the shift makes 2.43 eV. It narrows r²SCAN's band gap by 0.37 eV, and the same change turns the 2.59 eV in HSE06 into 2.22 eV.", "The polarisations' onsets lie close together: their spread, from where one reaches 1 per μm to where all do, is 0.03 eV.", "Up to 9 eV, the mean ε₂, smoothed by 0.1 eV, has peaks of 12 at 4.8 eV and 5.1 at 7.8 eV.", "The mean index rises by 0.3258 from 656 to 486 nm, for an Abbe number of 5.3, which doesn't count, since the crystal absorbs at or near those wavelengths.", "Sunlight (AM1.5G) offers 10.3 mA/cm² above the band gap of 2.22 eV, of which a film 500 nm thick on a mirror, with no reflection at its front, absorbs 5.7 by direct transitions. With only the radiative loss of a perfect absorber with that gap, a film's efficiency would be 9.9%.", "Without the coupling, by the same functional and shift, absorption would reach 1 per μm at 2.72 eV, which is 0.13 eV above its band gap of 2.59 eV; the index at 589 nm would be 2.69; a film's efficiency would be 7.8%.", "The remaining notes are on the crystal's structure and ground state.", "The crystal's relaxation moved far from the starting structure.", "The crystal's relaxation began in space group Cm with 4 atoms in the primitive cell, and ended within 0.03 Å of the higher symmetry of space group P3m1."]}, "run_times": {"this_property": ["r²SCAN single point, 2 runs (4 atoms): 9 s (72 k-points) and 15 s (243 k-points) on 4 vCPUs (Intel Xeon).", "r²SCAN single point with band energies, 2 runs (4 atoms, 72 k-points): 13 s (bands at 38 k-points) and 23 s (bands at 127 k-points) on 4 vCPUs (Intel Xeon).", "HSE06 single point with band energies (4 atoms, 72 k-points, bands at 4 k-points): 20 s on 16 vCPUs (Intel Xeon).", "r²SCAN+SOC single point with band energies (4 atoms, 72 k-points, with a search for the band edges over many further k-points): 13 s on 16 vCPUs (Intel Xeon).", "r²SCAN+SOC single point with independent-particle optics (4 atoms, 192 k-points, 5,184-point k-mesh for the optics, 106 bands): 7.4 min on 16 vCPUs (Intel Xeon).", "r²SCAN single point with independent-particle optics (4 atoms, 192 k-points, 5,184-point k-mesh for the optics, 53 bands): 88 s on 16 vCPUs (Intel Xeon).", "r²SCAN single point with independent-particle optics (4 atoms, 120 k-points, 60-point k-mesh for the optics, 53 bands, k·p interpolation between the k-points): 48 s on 4 vCPUs (Intel Xeon).", "Together these used 2.6 vCPU-hours."]}}